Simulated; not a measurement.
{"formula": "C32H28Br2N8O2", "space_group": "P-1", "property": "relaxed structure and formation energy", "method": {"name": "r²SCAN+rVV10", "program": "dft", "known_error": "On molecular and organic crystals with hydrogen in our tests, none with a Hubbard U, it put 14 formation energies 0.1 eV per atom below their measured enthalpies, and made volumes 5% too small, on average. Its competing phases and elements may have used any of our builds. Put on one zero, their energies agreed within 0.13 meV per atom in nine of ten, but about one magnetic run in fifty ended in another state."}, "notes": ["The hull is built from a list of measured and predicted phases of these elements, in the same method. Most of those were relaxed by a learned potential and then loosely by DFT, which in a few left the potential's cell as it was.", "The formation energy leaves out zero-point energy, which matters with so much hydrogen.", "The cohesive energy is relative to free atoms, and not to free molecules.", "An organic compound can lie far above the hull and still keep, since its bonds change only over high barriers.", "The groups are judged by their atoms' distances, and leave out bonds to metals.", "A label such as C1 counts that element's sites, in the structure's order.", "The formation energy is relative to graphite, H₂ molecules, O₂ molecules, N₂ molecules and solid Br₂.", "Our list of phases has no other structure of this formula, so none was compared.", "In a crystal of molecules, the gap in r²SCAN+rVV10 was typically 35 to 45% narrower than by G₀W₀ in our tests."], "values": {"formation_energy_eV_per_atom": 0.003, "energy_above_hull_meV_per_atom": 305, "cohesive_energy_eV_per_atom": 4.98, "band_gap_eV": 2.74, "gap_is_direct": false, "least_direct_gap_eV": 2.75, "density_g_per_cm3": 1.57, "volume_Å3_per_atom": 10.49, "magnetic_order": "none", "covalent_groups_of_non_metals_per_formula_unit": {"C8H5BrN2O": 2, "C16H18N4": 1}, "dimensions_of_bonding": 0, "is_polar": false, "nearest_neighbours_Å": {"H–O": 1.06, "C–H": 1.08, "C–N": 1.16, "C–C": 1.36, "C–Br": 1.9}, "neighbours": {"C1, C3, C6, C9, C11 and C13": "1 H at 1.08 to 1.09 Å and 2 C at 1.38 to 1.40 Å (C–C–C 119 to 121°)", "C2": "1 N at 1.30 Å and 2 C at 1.43 and 1.46 Å", "C4 and C5": "3 C at 1.39 to 1.51 Å", "C7": "1 N at 1.16 Å and 1 C at 1.43 Å (N–C–C 179°)", "C8": "2 H at 1.09 Å (107° apart), 1 N at 1.45 Å and 1 C at 1.51 Å (N–C–C 114°)", "C10": "2 C at 1.39 Å (121° apart) and 1 Br at 1.90 Å", "C12 and C15": "1 H at 1.08 Å, 1 C at 1.36 Å and 1 N at 1.38 Å (C–C–N 106 to 109°)", "C14": "3 H at 1.09 Å and 1 C at 1.48 Å", "C16": "2 N at 1.33 and 1.36 Å and 1 C at 1.48 Å", "H1, H2, H3, H4, H6, H7, H8, H9, H10, H11, H12, H13 and H14": "1 C at 1.08 to 1.09 Å", "H5": "1 O at 1.06 Å, facing 1 N at 1.49 Å (O–H···N 174°)", "O": "1 H at 1.06 Å and 1 N at 1.35 Å", "N1": "1 C at 1.30 Å and 1 O at 1.35 Å (C–N–O 114°)", "N2": "1 C at 1.16 Å", "N3": "2 C at 1.33 and 1.38 Å (107° apart)", "N4": "3 C (1 at 1.36, 1 at 1.38 and 1 at 1.45 Å)", "Br": "1 C at 1.90 Å"}, "lowest_mixture_of_other_formulas": [{"formula": "C", "share_of_atoms": 0.438}, {"formula": "NH3", "space_group": "P2_13", "share_of_atoms": 0.222, "formation_energy_eV_per_atom": -0.365, "structure_is_from": "the Materials Project"}, {"formula": "NH4Br", "space_group": "P-43m", "share_of_atoms": 0.167, "formation_energy_eV_per_atom": -0.6, "structure_is_from": "the Materials Project"}, {"formula": "NH3·H2O", "space_group": "Pbca", "share_of_atoms": 0.097, "formation_energy_eV_per_atom": -0.675}, {"formula": "NH4CH2O2N", "space_group": "Ibam", "share_of_atoms": 0.076, "formation_energy_eV_per_atom": -0.731, "structure_is_from": "the Materials Project"}], "energy_above_that_mixture_meV_per_atom": 305}, "structure": {"cell": {"a": 6.91, "b": 10.367, "c": 11.199, "alpha": 76.49, "beta": 75.84, "gamma": 84.13}, "sites": [["C", "2i", 0.0096, 0.084, 0.1526], ["C", "2i", 0.0462, 0.0961, 0.6532], ["C", "2i", 0.0499, 0.84, 0.9532], ["C", "2i", 0.0694, 0.5164, 0.8689], ["C", "2i", 0.1111, 0.0138, 0.7632], ["C", "2i", 0.133, 0.4644, 0.078], ["C", "2i", 0.1266, 0.9373, 0.3797], ["C", "2i", 0.1358, 0.5338, 0.7273], ["C", "2i", 0.202, 0.4808, 0.9482], ["C", "2i", 0.2327, 0.8619, 0.9735], ["C", "2i", 0.2962, 0.0322, 0.7851], ["C", "2i", 0.3508, 0.5672, 0.3859], ["C", "2i", 0.3573, 0.9566, 0.8898], ["C", "2i", 0.4283, 0.7502, 0.672], ["C", "2i", 0.4527, 0.4031, 0.6538], ["C", "2i", 0.4837, 0.6122, 0.6579], ["H", "2i", 0.0446, 0.2353, 0.9818], ["H", "2i", 0.0653, 0.4618, 0.696], ["H", "2i", 0.0868, 0.6324, 0.6811], ["H", "2i", 0.1522, 0.1011, 0.1694], ["H", "2i", 0.1715, 0.3424, 0.4435], ["H", "2i", 0.2379, 0.4369, 0.1389], ["H", "2i", 0.223, 0.6292, 0.4187], ["H", "2i", 0.3602, 0.4647, 0.9091], ["H", "2i", 0.3441, 0.8028, 0.6026], ["H", "2i", 0.3356, 0.7525, 0.7657], ["H", "2i", 0.3957, 0.1025, 0.7176], ["H", "2i", 0.3752, 0.316, 0.6594], ["H", "2i", 0.4383, 0.1953, 0.3431], ["H", "2i", 0.5017, 0.9707, 0.905], ["O", "2i", 0.0689, 0.2667, 0.4888], ["N", "2i", 0.1438, 0.1992, 0.5869], ["N", "2i", 0.2656, 0.9634, 0.408], ["N", "2i", 0.3333, 0.4372, 0.3821], ["N", "2i", 0.3499, 0.5175, 0.681], ["Br", "2i", 0.3174, 0.7599, 0.1179]], "relaxed_in": "r²SCAN+rVV10", "before_relaxation": {"source": "a measured one from the Crystallography Open Database", "space_group": "P-1", "cell": {"a": 7.003, "b": 10.601, "c": 11.161, "alpha": 77, "beta": 76, "gamma": 84.92}, "sites": [["C", "2i", 0.0111, 0.0796, 0.1558], ["C", "2i", 0.045, 0.0994, 0.6522], ["C", "2i", 0.0486, 0.8439, 0.9488], ["C", "2i", 0.072, 0.512, 0.8692], ["C", "2i", 0.1094, 0.0163, 0.7612], ["C", "2i", 0.127, 0.4643, 0.0807], ["C", "2i", 0.1286, 0.9331, 0.3817], ["C", "2i", 0.1406, 0.5241, 0.7275], ["C", "2i", 0.1988, 0.4764, 0.9509], ["C", "2i", 0.2304, 0.8648, 0.9688], ["C", "2i", 0.2938, 0.0334, 0.7825], ["C", "2i", 0.3481, 0.5637, 0.3822], ["C", "2i", 0.3541, 0.9577, 0.8863], ["C", "2i", 0.4223, 0.7447, 0.6708], ["C", "2i", 0.4609, 0.403, 0.6566], ["C", "2i", 0.482, 0.6094, 0.6586], ["H", "2i", 0.0334, 0.2212, 0.9948], ["H", "2i", 0.08, 0.4557, 0.7029], ["H", "2i", 0.0926, 0.6089, 0.6847], ["H", "2i", 0.135, 0.0928, 0.1708], ["H", "2i", 0.163, 0.332, 0.4498], ["H", "2i", 0.2146, 0.4396, 0.1356], ["H", "2i", 0.2397, 0.62, 0.4069], ["H", "2i", 0.3349, 0.4603, 0.9181], ["H", "2i", 0.3393, 0.7825, 0.6116], ["H", "2i", 0.3482, 0.7452, 0.7573], ["H", "2i", 0.3779, 0.0971, 0.7255], ["H", "2i", 0.4108, 0.3204, 0.6643], ["H", "2i", 0.4601, 0.2041, 0.3484], ["H", "2i", 0.4789, 0.9694, 0.9009], ["O", "2i", 0.0656, 0.2682, 0.4904], ["N", "2i", 0.1431, 0.2006, 0.5884], ["N", "2i", 0.2657, 0.9599, 0.4082], ["N", "2i", 0.3355, 0.4348, 0.38], ["N", "2i", 0.3536, 0.5133, 0.6826], ["Br", "2i", 0.3145, 0.7626, 0.1111]]}}, "measured": ["Measured at 100 K: a = 7.003 Å, b = 10.601 Å, c = 11.161 Å, α = 77.00°, β = 76.00° and γ = 84.92° (Crystal Growth & Design, 2006; COD 4504816). The relaxed volume is 3.5% smaller. In the measured cell, the relaxed fractional coordinates put every atom but H within 0.11 Å of its measured place, and every H within 0.28 Å. A measured place of H is often rough, above all where it was found with X-rays, which hardly see H and put it too near the atom that it is bonded to."], "notes_on_the_results": {"notes": ["DFT reaches this structure both by itself and after a learned potential has taken the relaxation's first steps. No distortion of lower symmetry was looked for, except any that an order of spins or orbitals brings, so the crystal may be unstable against one.", "The strongest bonds, judged by their lengths, form separate C₁₆H₁₈N₄ and C₈H₅ON₂Br groups, and the shortest contact between those is H–N at 1.49 Å. Between atoms other than H it is O–N at 2.55 Å.", "No moments survive from a start with parallel spins.", "The band gap is indirect, from Γ to the zone-boundary point k = (0.5, 0, 0). The least direct gap lies at the zone-boundary point k = (0.5, 0, 0). Here k is in the reciprocal axes of the conventional cell."]}, "run_times": {"relaxation_and_ground_state": ["The learned potential PET-MAD, first guess at the structure, which DFT may not use (72 atoms): 30 s on 4 vCPUs (Intel Xeon).", "r²SCAN+rVV10 single point, 2 runs (72 atoms, 18 k-points, spin-polarised): 21 to 22 s each on 16 vCPUs.", "r²SCAN+rVV10 relaxation, 4 runs (72 atoms): from 31 s (60 k-points, 2 steps) to 60 s (18 k-points, 15 steps) on 16 vCPUs (AMD EPYC), summing to 3.0 min.", "r²SCAN+rVV10 single point with band energies, 2 runs (72 atoms, 18 k-points): 32 s (bands at 64 k-points) and 78 s (bands at 67 k-points) on 16 vCPUs.", "Together these used 91 vCPU-minutes."]}}